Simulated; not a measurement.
{"formula": "NaBiMoO4(SO4)", "space_group": "I-4", "property": "band gap", "method": {"name": "HSE06, without phonons or spin–orbit coupling, but for the values that name the coupling", "program": "dft"}, "notes": ["The change that spin–orbit coupling makes to the gap is from HSE06 made self-consistent with it.", "Coordinates of k are in the reciprocal axes of the conventional cell."], "values": {"band_gap_eV": 4.54, "gap_type": "indirect", "valence_top_at": "zone-boundary point k = (0.5, 0, 0.5)", "conduction_bottom_at": "Γ", "least_direct_gap_eV": 4.78, "least_direct_gap_at": "zone-boundary point k = (0.5, 0, 0.5)", "band_gap_with_spin_orbit_eV": 3.97, "least_direct_gap_with_spin_orbit_eV": 4.13}, "structure": {"cell": {"a": 5.094, "c": 11.65}, "sites": [["Na", "2a", 0, 0, 0], ["Bi", "2c", 0, 0.5, 0.25], ["Mo", "2b", 0, 0, 0.5], ["S", "2d", 0, 0.5, 0.75], ["O", "8g", 0.1313, 0.2978, 0.8222], ["O", "8g", 0.1286, 0.7384, 0.417]], "relaxed_in": "r²SCAN", "starting_structure": "a calculated one from the Open Quantum Materials Database"}, "ground_state": {"method": "r²SCAN", "program": "dft", "energy_above_hull_meV_per_atom": 15, "band_gap_eV": 3.66, "band_gap_with_spin_orbit_eV": 3.16, "magnetic_order": "none"}, "notes_on_the_results": {"on_the_method": {"known_error": "In our tests on 35 oxides of early transition metals to which it gave over 4 eV, HSE06's gap was always wider than the measured one, mostly an edge of absorption, by 1.0 eV on average."}}, "run_times": {"this_property": ["HSE06 single point with band energies, 2 runs (12 atoms, 32 k-points, bands at 2 k-points): 14 to 20 s each on 16 vCPUs (Intel Xeon).", "HSE06+SOC single point with band energies (12 atoms, 32 k-points, bands at 2 k-points): 98 s on 16 vCPUs (Intel Xeon).", "Together these used 35 vCPU-minutes."]}}